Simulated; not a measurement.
{"formula": "Sr3Ru4Sn4", "space_group": "I-43m", "property": "Bader charges", "method": {"name": "r²SCAN, with Bader's analysis of the density", "program": "our DFT code", "known_error": "In our tests on over 100 crystals, our DFT code's and VASP's mean charges of an element differed by 0.01 e in the median, and by about 0.3 e at most, in perchlorates, where our DFT code's match a calculation with all the electrons."}, "notes": ["A Bader charge is not an oxidation state: in a salt it's usually smaller, and in an alloy it also counts how the atoms share the space.", "Our own script averages the atoms' charges, and gives any maximum of the density on a bond between two like atoms of a non-metal or metalloid to those atoms.", "Electrons between the atoms, as in an electride, count as an atom's unless the density has a maximum there.", "The values leave out spin–orbit coupling."], "structure": {"cell": {"a": 8.117}, "sites": [["Sr", "6b", 0, 0.5, 0.5], ["Ru", "8c", 0.1184, 0.1184, 0.1184], ["Sn", "8c", 0.3044, 0.3044, 0.3044]], "relaxed_in": "r²SCAN", "starting_structure": "a calculated one from the Open Quantum Materials Database"}, "values": {"mean_charges_e": {"Sr": 1.36, "Ru": -0.69, "Sn": -0.33}, "mean_basin_volumes_Å3": {"Sr": 20.3, "Ru": 21.6, "Sn": 30.0}}, "ground_state": {"method": "r²SCAN", "program": "our DFT code", "energy_above_hull_meV_per_atom": 83, "magnetic_order": "none"}, "run_times": {"this_property": ["Our DFT code, r²SCAN single point with Bader charges (11 atoms, 7×7×7 k-mesh): 18 s on 4 vCPUs (AMD EPYC)."]}}